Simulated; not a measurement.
{"property": "how strain changes a point defect's energies", "host": "fluorite-type NiSi2", "formula": "NiSi2", "defect": "Ni on a site of Si", "symbol": "Ni_Si", "method": "Plane-wave PAW DFT, in a supercell of 96 sites with 6×6×6 k-points, Methfessel–Paxton smearing of 0.2 eV and the defect's own symmetry, at 0 K and without vibrations, dispersion or spin–orbit coupling. It started on that site and was rattled and relaxed, and no other site was searched. PBEsol relaxed the atoms to 0.005 eV/Å without strain, and to 0.01 at each strain of the series. r²SCAN and RPBE each moved the atoms again, without strain. Each method has its own lattice and elastic constants, and its cutoff's middle is 390 eV in PBEsol, 570 eV in r²SCAN and 390 eV in RPBE. Each relaxed cell was searched for lower electronic states of that symmetry. A strained one starts from the unstrained structure and magnetic order, so another form may come lower under strain. Dipoles come from the stress less the perfect supercell's, averaged over the defect's own symmetry.", "known_error": "On about 4×4×4 k-points the main method (PBEsol, or RPBE in Fe, Co and Ni) missed 63 measured volumes of solutes and vacancies in elemental metals by just over 25% of their mean size on average, with every clear sign right, which narrowly fails a mark that was set beforehand. It was worst in iron and for both vacancies that were checked, whose contractions came out about twice the measured ones. No compound was checked. The series' departures from straight lines depend on the k-mesh, and are unsure.", "definitions": "Strain and stress are positive in tension. The conventional cell's a lies along x and its b in the plane of x and y, and tensors are listed as xx, yy, zz, yz, xz and xy. The elastic dipole is minus the formation energy's slope in the strain, with the atoms' chemical potentials fixed. The relaxation volume is that energy's slope in the pressure, where 1 Å³ is 6.24 meV/GPa. It's the crystal's change of volume at a fixed number of sites. An atom's listed neighbours are only its nearest, and may leave out bonds that are over about a tenth longer. Under biaxial strain the crystal is a film on the named plane with a free face, and under uniaxial stress a bar along the named direction with free sides, both by linear elasticity.", "notes": [], "host_crystal": {"space_group": "Fm-3m", "a_b_c_Å": {"PBEsol": [5.39, 5.39, 5.39], "r²SCAN": [5.386, 5.386, 5.386], "RPBE": [5.479, 5.479, 5.479]}, "volume_per_atom_Å3": {"PBEsol": 13.05, "r²SCAN": 13.02, "RPBE": 13.7}, "bulk_modulus_GPa": {"PBEsol": 160, "r²SCAN": 162, "RPBE": 138}, "elastic_constants_in_PBEsol_GPa": {"C11": 198, "C12": 141, "C44": 81}}, "structure_in_PBEsol": {"point_group_within_0.04_Å": "-43m", "in_words": "One Ni has 4 Ni at 2.50 Å and 6 Si at 2.53 Å, and lies on a site of Si, which in the perfect crystal has 4 neighbours at a mean 2.33 Å.", "nearest_atoms_Å": ["Ni 0.00 0.00 0.00", "Ni -1.44 -1.44 -1.44", "Ni 1.44 1.44 -1.44", "Ni 1.44 -1.44 1.44", "Ni -1.44 1.44 1.44", "Si 0.00 2.53 0.00", "Si 0.00 0.00 2.53", "Si 0.00 0.00 -2.53", "Si 0.00 -2.53 0.00", "Si 2.53 0.00 0.00", "Si -2.53 0.00 0.00"]}, "Bader_charges_and_volumes_in_PBEsol": "Ni -0.14 e and 12.6 Å³; the perfect host's Ni -0.98 e and 13.4 Å³; the perfect host's Si +0.49 e and 12.9 Å³", "elastic_dipole_eV": {"PBEsol": [-7.5, -7.5, -7.5, 0.0, 0.0, 0.0], "r²SCAN": [-7.6, -7.6, -7.6, 0.0, 0.0, 0.0], "RPBE": [-6.1, -6.1, -6.1, 0.0, 0.0, 0.0]}, "relaxation_volume_Å3": {"PBEsol": -7.5, "r²SCAN": -7.5, "RPBE": -7.1}, "slopes_of_the_formation_energy": {"meV_per_%_of_biaxial_strain": {"(0 0 1)": {"PBEsol": 43, "r²SCAN": 47, "RPBE": 36}}, "meV_per_%_of_strain_under_uniaxial_stress": {"[1 0 0]": {"PBEsol": 13, "r²SCAN": 14, "RPBE": 10}}}, "agreement_of_the_methods": "Each of the defect's volumes and slopes has 3 methods. Of the 3 that aren't close to zero, they agree on every sign, and their range is a median 23% of the largest size.", "series_in_PBEsol": {"hydrostatic_pressure": {"volume_change_%": [-1.5, 0.0, 1.5], "pressure_GPa": [2.49, 0.0, -2.32], "defect": {"change_in_formation_energy_meV": [-115, 0, 110], "mean_distance_from_Ni_to_its_4_nearest_Ni_Å": [2.484, 2.496, 2.507]}}, "biaxial_strain_on_(0 0 1)": {"strain_%": [-2.0, -1.0, 0.0, 1.0, 2.0], "stress_GPa": [-3.0, -1.44, 0.0, 1.37, 2.76], "volume_change_per_unit_strain": 0.57, "defect": {"change_in_formation_energy_meV": [-45, -27, 0, 63, 148], "mean_distance_from_Ni_to_its_4_nearest_Ni_Å": [2.486, 2.491, 2.496, 2.5, 2.504]}}, "uniaxial_stress_along_[1 0 0]": {"strain_%": [-1.0, 0.0, 1.0], "stress_GPa": [-0.8, 0.0, 0.81], "volume_change_per_unit_strain": 0.17, "defect": {"change_in_formation_energy_meV": [-5, 0, 19], "mean_distance_from_Ni_to_its_4_nearest_Ni_Å": [2.494, 2.496, 2.497]}}}, "run_times": ["PBEsol relaxation, in the DFT code (96 atoms): 23 s on 16 vCPUs (AMD EPYC).", "PBEsol relaxation and search for lower states of the perfect supercell, in the DFT code (96 atoms): 55 s on 16 vCPUs (AMD EPYC).", "PBEsol relaxation and search for lower states, in the DFT code (96 atoms): 114 s on 16 vCPUs (AMD EPYC).", "PBEsol relaxations and searches for lower states under strain of the perfect supercell, in the DFT code, 3 runs (96 atoms): 97 to 246 s each on 16 vCPUs (AMD EPYC).", "PBEsol relaxations and searches for lower states under strain, in the DFT code, 3 runs (96 atoms): 170 to 566 s each on 16 vCPUs (AMD EPYC).", "r²SCAN relaxation and search for lower states of the perfect supercell, in the DFT code (96 atoms): 91 s on 16 vCPUs (AMD EPYC).", "r²SCAN relaxation and search for lower states, in the DFT code (96 atoms): 228 s on 16 vCPUs (AMD EPYC).", "RPBE relaxation and search for lower states of the perfect supercell, in the DFT code (96 atoms): 55 s on 16 vCPUs (AMD EPYC).", "RPBE relaxation and search for lower states, in the DFT code (96 atoms): 97 s on 16 vCPUs (AMD EPYC)."]}